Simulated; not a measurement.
{"formula": "Sc2AlB6", "space_group": "P6/mmm", "property": "plasma frequency and Fermi velocity", "method": {"name": "r²SCAN", "program": "The DFT code and BoltzTraP2 26.3.1", "known_error": "In our tests on 28 metals, its plasma frequencies missed the measured ones by 13% in the median and were mostly too high, most of all in the magnets Fe and FeSn, at 1.7 and 2.6 times the measured."}, "notes": ["BoltzTraP2 interpolated the bands from 190 irreducible k-points. The sums over the Fermi surface are at 300 K, without spin–orbit coupling. The plasma frequency is Drude's, unscreened. All electrons are taken to have one mean free path λ, which isn't calculated. Correlations that make electrons heavier are left out."], "caution": "The crystal's structure or ground state is in some doubt; see the notes after the results.", "values": {"plasma_frequency_eV": 4.55, "rms_fermi_velocity_1e5_m_per_s": 5.74, "resistivity_times_mean_free_path_1e-16_ohm_m2": 15.1, "lowest_plasma_frequency_eV": 3.82, "highest_plasma_frequency_eV": 5.73, "resistivity_times_mean_free_path_along_best_axis_1e-16_ohm_m2": 9.46, "resistivity_times_mean_free_path_along_worst_axis_1e-16_ohm_m2": 21.4}, "structure": {"cell": {"a": 5.351, "c": 3.43}, "sites": [["Sc", "2c", "1/3", "2/3", 0], ["Al", "1a", 0, 0, 0], ["B", "6k", 0.3324, 0, 0.5]], "relaxed_in": "r²SCAN", "starting_structure": "a calculated one from the Alexandria database"}, "ground_state": {"method": "r²SCAN", "program": "dft", "energy_above_hull_meV_per_atom": 62, "magnetic_order": "none"}, "notes_on_the_results": {"notes": ["The plasma frequency is 3.82 eV in the ab plane and 5.73 along c, with a root mean square of 4.55. On their own k-mesh, these sums have 0.23 states per eV and atom at the Fermi level.", "The resistivity times λ is 21.4 × 10⁻¹⁶ Ω m² in the ab plane and 9.46 along c, with a harmonic mean of 15.1.", "The remaining notes are on the crystal's structure and ground state.", "The crystal lies 62 meV per atom above another structure of this formula, one from OQMD in space group Pbam."]}, "run_times": {"this_property": ["r²SCAN single point with band energies, 2 runs (9 atoms, 768 k-points): 14 s (bands at 96 k-points) and 18 s (bands at 190 k-points) on 4 vCPUs (Intel Xeon).", "r²SCAN single point with band energies (9 atoms, 768 k-points, bands at 320 k-points): 5 s on 16 vCPUs (AMD EPYC).", "BoltzTraP2, band interpolation and Boltzmann transport, 2 runs (9 atoms, 3 bands): 7 s (96 irreducible k-points) and 7 s (190 irreducible k-points) on 4 vCPUs (Intel Xeon).", "Together these used 4.4 vCPU-minutes."]}}